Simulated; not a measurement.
{"material": "amorphous Ga₀.₈Y₀.₂O₁.₅ on GaN", "family": "amorphous insulators on GaN and silicon carbide", "design": {"channel": "GaN", "host": "Ga", "guest": "Y", "share": 0.2, "nitrogen": 0}, "what": "one periodic stack of amorphous Ga₀.₈Y₀.₂O₁.₅ and GaN(0001), with two interfaces", "formula": "Ga160Y10H18N120O84", "method": "Quenched from the melt with the learned potential PET-MAD, and partly relaxed in r²SCAN with the channel's inner planes held. The barriers use this stack's line-up, HSE06 edges for the channel, and dielectric-dependent PBE0 edges for the vibrating glass. The channel is two mirrored halves, whose backs are capped with hydrogen and face each other across a gap.", "check_against_measurements": {"summary": "Barriers for holes were compared with 18 photoemission values from three groups, mostly of simple oxides on GaN. A change of insulator within one group's values was 0.63 eV off, against 1.03 eV for predicting no change, but among the metal oxides alone it was hardly better than predicting no change. Barriers for electrons failed the same check (1.6 eV off, no better than no change), and oxynitrides, the interface's own dipole and the other properties are unchecked.", "properties": {"barrier for holes": {"bar": "missed, with an error in a change of 0.63 eV, where 0.5 was allowed and predicting no change gives 1.03", "least_change_taken_as_resolved": "0.65 eV"}}, "failed": {"barrier for electrons": "an error in a change of 1.63 eV, against a bar of 0.50 and 1.60 for predicting no change"}}, "known_limit": "Against 12 measured cases on GaN and SiC, ten of this method's conduction edges were within about 0.8 eV, as often high as low. MgO's was about 3 eV too low, and that of an oxide of Al and Ti 1.5 eV too high. So a change in the barrier for electrons between insulators was no better than predicting none.", "caveats": ["By our own rule, a cell is partly crystallised if its cations' strongest Bragg peak is over half a perfect crystal's. Glassy ones have 0.15 to 0.4 of it, and some lie between.", "The hybrid's gaps of these glasses can miss those of real films by about 2 eV either way. Silica's is 9.9 eV against a measured 8.9 (Afanas'ev and Stesmans, 2000), and MgO's barriers on GaN are 2.3 eV for holes and 0.1 for electrons, against a measured 1.2 and 2.8 (Supardan and colleagues, 2019)."], "against_photoemission": "This very pair wasn't compared. In the check's Ga₂O₃ on GaN, the insulator's conduction edge over the channel's valence edge is 0.38 eV below one group's measured value, and the barrier for holes is within 0.1 eV of one group's measured value. This design may miss by another amount.", "quench_ps": 13.8, "partly_crystallised": false, "strongest_bragg_peak_of_the_cations": 0.239, "barriers_ev": {"electrons": 0.718, "holes": 1.035}, "r2scan_gap_at_one_k_point_ev": 2.332, "largest_force_left_ev_angstrom": 0.058, "structure_from_learned_potential": {"lattice_angstrom": [[9.567, 5.524, 0.0], [-9.567, 5.524, 0.0], [0.0, 0.0, 47.153]], "sites_fractional": [["Ga", 0.9966, 0.5005, 0.594], ["Ga", 0.1611, 0.8324, 0.5954], ["Ga", 0.9977, 0.0027, 0.5947], ["Ga", 0.1584, 0.3287, 0.5964], ["Ga", 0.3272, 0.6675, 0.5963], ["Ga", 0.3311, 0.169, 0.5945], ["Ga", 0.496, 0.4971, 0.5935], ["Ga", 0.6622, 0.8311, 0.5954], ["Ga", 0.5017, 0.0034, 0.5952], ["Ga", 0.6633, 0.3341, 0.5954], ["Ga", 0.8347, 0.6721, 0.5948], ["Ga", 0.8295, 0.169, 0.5929], ["N", 0.1643, 0.6678, 0.5813], ["N", 0.3313, 0.999, 0.5829], ["N", 0.1636, 0.1678, 0.5809], ["N", 0.3266, 0.4995, 0.5832], ["N", 0.496, 0.832, 0.5823], ["N", 0.498, 0.3325, 0.5803], ["N", 0.6651, 0.6675, 0.5813], ["N", 0.8279, 0.9984, 0.5821], ["N", 0.6625, 0.1683, 0.5803], ["N", 0.8303, 0.5027, 0.5821], ["N", 0.9987, 0.8368, 0.5808], ["N", 0.9984, 0.3351, 0.5806], ["Ga", 0.1667, 0.667, 0.54], ["Ga", 0.3331, 0.9998, 0.5406], ["Ga", 0.1664, 0.1672, 0.54], ["Ga", 0.3317, 0.4997, 0.5407], ["Ga", 0.4994, 0.833, 0.5404], ["Ga", 0.5, 0.3329, 0.5396], ["Ga", 0.6669, 0.667, 0.54], ["Ga", 0.8327, 0.9994, 0.5401], ["Ga", 0.6658, 0.167, 0.5396], ["Ga", 0.8326, 0.5002, 0.5403], ["Ga", 0.0, 0.8338, 0.5398], ["Ga", 0.0006, 0.3338, 0.5397], ["N", 0.0, 0.5, 0.5264], ["N", 0.1667, 0.8333, 0.5264], ["N", 0.0, 0.0, 0.5264], ["N", 0.1667, 0.3333, 0.5264], ["N", 0.3333, 0.6667, 0.5264], ["N", 0.3333, 0.1667, 0.5264], ["N", 0.5, 0.5, 0.5264], ["N", 0.6667, 0.8333, 0.5264], ["N", 0.5, 0.0, 0.5264], ["N", 0.6667, 0.3333, 0.5264], ["N", 0.8333, 0.6667, 0.5264], ["N", 0.8333, 0.1667, 0.5264], ["Ga", 0.0, 0.5, 0.4849], ["Ga", 0.1667, 0.8333, 0.4849], ["Ga", 0.0, 0.0, 0.4849], ["Ga", 0.1667, 0.3333, 0.4849], ["Ga", 0.3333, 0.6667, 0.4849], ["Ga", 0.3333, 0.1667, 0.4849], ["Ga", 0.5, 0.5, 0.4849], ["Ga", 0.6667, 0.8333, 0.4849], ["Ga", 0.5, 0.0, 0.4849], ["Ga", 0.6667, 0.3333, 0.4849], ["Ga", 0.8333, 0.6667, 0.4849], ["Ga", 0.8333, 0.1667, 0.4849], ["N", 0.1667, 0.6667, 0.4713], ["N", 0.3333, 1.0, 0.4713], ["N", 0.1667, 0.1667, 0.4713], ["N", 0.3333, 0.5, 0.4713], ["N", 0.5, 0.8333, 0.4713], ["N", 0.5, 0.3333, 0.4713], ["N", 0.6667, 0.6667, 0.4713], ["N", 0.8333, 1.0, 0.4713], ["N", 0.6667, 0.1667, 0.4713], ["N", 0.8333, 0.5, 0.4713], ["N", 0.0, 0.8333, 0.4713], ["N", 1.0, 0.3333, 0.4713], ["Ga", 0.1667, 0.6667, 0.4298], ["Ga", 0.3333, 1.0, 0.4298], ["Ga", 0.1667, 0.1667, 0.4298], ["Ga", 0.3333, 0.5, 0.4298], ["Ga", 0.5, 0.8333, 0.4298], ["Ga", 0.5, 0.3333, 0.4298], ["Ga", 0.6667, 0.6667, 0.4298], ["Ga", 0.8333, 1.0, 0.4298], ["Ga", 0.6667, 0.1667, 0.4298], ["Ga", 0.8333, 0.5, 0.4298], ["Ga", 0.0, 0.8333, 0.4298], ["Ga", 1.0, 0.3333, 0.4298], ["N", 0.0, 0.5, 0.4162], ["N", 0.1667, 0.8333, 0.4162], ["N", 0.0, 0.0, 0.4162], ["N", 0.1667, 0.3333, 0.4162], ["N", 0.3333, 0.6667, 0.4162], ["N", 0.3333, 0.1667, 0.4162], ["N", 0.5, 0.5, 0.4162], ["N", 0.6667, 0.8333, 0.4162], ["N", 0.5, 0.0, 0.4162], ["N", 0.6667, 0.3333, 0.4162], ["N", 0.8333, 0.6667, 0.4162], ["N", 0.8333, 0.1667, 0.4162], ["Ga", 0.0, 0.5, 0.3747], ["Ga", 0.1667, 0.8333, 0.3747], ["Ga", 0.0, 0.0, 0.3747], ["Ga", 0.1667, 0.3333, 0.3747], ["Ga", 0.3333, 0.6667, 0.3747], ["Ga", 0.3333, 0.1667, 0.3747], ["Ga", 0.5, 0.5, 0.3747], ["Ga", 0.6667, 0.8333, 0.3747], ["Ga", 0.5, 0.0, 0.3747], ["Ga", 0.6667, 0.3333, 0.3747], ["Ga", 0.8333, 0.6667, 0.3747], ["Ga", 0.8333, 0.1667, 0.3747], ["N", 0.1667, 0.6667, 0.3611], ["N", 0.3333, 1.0, 0.3611], ["N", 0.1667, 0.1667, 0.3611], ["N", 0.3333, 0.5, 0.3611], ["N", 0.5, 0.8333, 0.3611], ["N", 0.5, 0.3333, 0.3611], ["N", 0.6667, 0.6667, 0.3611], ["N", 0.8333, 1.0, 0.3611], ["N", 0.6667, 0.1667, 0.3611], ["N", 0.8333, 0.5, 0.3611], ["N", 0.0, 0.8333, 0.3611], ["N", 1.0, 0.3333, 0.3611], ["H", 0.3333, 1.0, 0.3395], ["H", 0.1667, 0.1667, 0.3395], ["H", 0.3333, 0.5, 0.3395], ["H", 0.5, 0.8333, 0.3395], ["H", 0.6667, 0.6667, 0.3395], ["H", 0.6667, 0.1667, 0.3395], ["H", 0.8333, 0.5, 0.3395], ["H", 0.0, 0.8333, 0.3395], ["H", 1.0, 0.3333, 0.3395], ["Ga", 0.0056, 0.4937, 0.0036], ["Ga", 0.1673, 0.8279, 0.0007], ["Ga", 0.0071, 0.002, 0.0015], ["Ga", 0.1778, 0.3351, 1.0], ["Ga", 0.338, 0.6679, 0.002], ["Ga", 0.3381, 0.1646, 0.9983], ["Ga", 0.5061, 0.5031, 0.9979], ["Ga", 0.6745, 0.8349, 0.9983], ["Ga", 0.5066, 0.0038, 0.9983], ["Ga", 0.6723, 0.3351, 0.0017], ["Ga", 0.8377, 0.6667, 0.0016], ["Ga", 0.8397, 0.1648, 0.0004], ["N", 0.1702, 0.6649, 0.0145], ["N", 0.3362, 0.9965, 0.0125], ["N", 0.1755, 0.1686, 0.0138], ["N", 0.3416, 0.5031, 0.014], ["N", 0.5072, 0.8379, 0.0126], ["N", 0.5036, 0.335, 0.0125], ["N", 0.6705, 0.6674, 0.0134], ["N", 0.8372, 0.9983, 0.0138], ["N", 0.6719, 0.1669, 0.0137], ["N", 0.8398, 0.5, 0.015], ["N", 0.0051, 0.8332, 0.0144], ["N", 0.0072, 0.3279, 0.0144], ["Ga", 0.1675, 0.6671, 0.0558], ["Ga", 0.3342, 0.0001, 0.0544], ["Ga", 0.1683, 0.1673, 0.0549], ["Ga", 0.3347, 0.5001, 0.055], ["Ga", 0.502, 0.835, 0.0544], ["Ga", 0.4999, 0.334, 0.0544], ["Ga", 0.6663, 0.6667, 0.0547], ["Ga", 0.8332, 0.9992, 0.055], ["Ga", 0.6671, 0.1662, 0.055], ["Ga", 0.8337, 0.5001, 0.0558], ["Ga", 0.0007, 0.8333, 0.0554], ["Ga", 0.0009, 0.3316, 0.0555], ["N", 0.0, 0.5, 0.0687], ["N", 0.1667, 0.8333, 0.0687], ["N", 0.0, 0.0, 0.0687], ["N", 0.1667, 0.3333, 0.0687], ["N", 0.3333, 0.6667, 0.0687], ["N", 0.3333, 0.1667, 0.0687], ["N", 0.5, 0.5, 0.0687], ["N", 0.6667, 0.8333, 0.0687], ["N", 0.5, 0.0, 0.0687], ["N", 0.6667, 0.3333, 0.0687], ["N", 0.8333, 0.6667, 0.0687], ["N", 0.8333, 0.1667, 0.0687], ["Ga", 0.0, 0.5, 0.1102], ["Ga", 0.1667, 0.8333, 0.1102], ["Ga", 0.0, 0.0, 0.1102], ["Ga", 0.1667, 0.3333, 0.1102], ["Ga", 0.3333, 0.6667, 0.1102], ["Ga", 0.3333, 0.1667, 0.1102], ["Ga", 0.5, 0.5, 0.1102], ["Ga", 0.6667, 0.8333, 0.1102], ["Ga", 0.5, 0.0, 0.1102], ["Ga", 0.6667, 0.3333, 0.1102], ["Ga", 0.8333, 0.6667, 0.1102], ["Ga", 0.8333, 0.1667, 0.1102], ["N", 0.1667, 0.6667, 0.1237], ["N", 0.3333, 1.0, 0.1237], ["N", 0.1667, 0.1667, 0.1237], ["N", 0.3333, 0.5, 0.1237], ["N", 0.5, 0.8333, 0.1237], ["N", 0.5, 0.3333, 0.1237], ["N", 0.6667, 0.6667, 0.1237], ["N", 0.8333, 1.0, 0.1237], ["N", 0.6667, 0.1667, 0.1237], ["N", 0.8333, 0.5, 0.1237], ["N", 0.0, 0.8333, 0.1237], ["N", 1.0, 0.3333, 0.1237], ["Ga", 0.1667, 0.6667, 0.1652], ["Ga", 0.3333, 1.0, 0.1652], ["Ga", 0.1667, 0.1667, 0.1652], ["Ga", 0.3333, 0.5, 0.1652], ["Ga", 0.5, 0.8333, 0.1652], ["Ga", 0.5, 0.3333, 0.1652], ["Ga", 0.6667, 0.6667, 0.1652], ["Ga", 0.8333, 1.0, 0.1652], ["Ga", 0.6667, 0.1667, 0.1652], ["Ga", 0.8333, 0.5, 0.1652], ["Ga", 0.0, 0.8333, 0.1652], ["Ga", 1.0, 0.3333, 0.1652], ["N", 0.0, 0.5, 0.1788], ["N", 0.1667, 0.8333, 0.1788], ["N", 0.0, 0.0, 0.1788], ["N", 0.1667, 0.3333, 0.1788], ["N", 0.3333, 0.6667, 0.1788], ["N", 0.3333, 0.1667, 0.1788], ["N", 0.5, 0.5, 0.1788], ["N", 0.6667, 0.8333, 0.1788], ["N", 0.5, 0.0, 0.1788], ["N", 0.6667, 0.3333, 0.1788], ["N", 0.8333, 0.6667, 0.1788], ["N", 0.8333, 0.1667, 0.1788], ["Ga", 0.0, 0.5, 0.2203], ["Ga", 0.1667, 0.8333, 0.2203], ["Ga", 0.0, 0.0, 0.2203], ["Ga", 0.1667, 0.3333, 0.2203], ["Ga", 0.3333, 0.6667, 0.2203], ["Ga", 0.3333, 0.1667, 0.2203], ["Ga", 0.5, 0.5, 0.2203], ["Ga", 0.6667, 0.8333, 0.2203], ["Ga", 0.5, 0.0, 0.2203], ["Ga", 0.6667, 0.3333, 0.2203], ["Ga", 0.8333, 0.6667, 0.2203], ["Ga", 0.8333, 0.1667, 0.2203], ["N", 0.1667, 0.6667, 0.2339], ["N", 0.3333, 1.0, 0.2339], ["N", 0.1667, 0.1667, 0.2339], ["N", 0.3333, 0.5, 0.2339], ["N", 0.5, 0.8333, 0.2339], ["N", 0.5, 0.3333, 0.2339], ["N", 0.6667, 0.6667, 0.2339], ["N", 0.8333, 1.0, 0.2339], ["N", 0.6667, 0.1667, 0.2339], ["N", 0.8333, 0.5, 0.2339], ["N", 0.0, 0.8333, 0.2339], ["N", 1.0, 0.3333, 0.2339], ["H", 0.3333, 1.0, 0.2555], ["H", 0.1667, 0.1667, 0.2555], ["H", 0.3333, 0.5, 0.2555], ["H", 0.5, 0.8333, 0.2555], ["H", 0.6667, 0.6667, 0.2555], ["H", 0.6667, 0.1667, 0.2555], ["H", 0.8333, 0.5, 0.2555], ["H", 0.0, 0.8333, 0.2555], ["H", 1.0, 0.3333, 0.2555], ["Y", 0.7232, 0.6319, 0.9198], ["Ga", 0.7423, 0.6459, 0.7119], ["O", 0.2548, 0.1752, 0.8165], ["Y", 0.4915, 0.3326, 0.6631], ["O", 0.4098, 0.9993, 0.7755], ["O", 0.1064, 0.7165, 0.6888], ["Ga", 0.8489, 0.1685, 0.7149], ["Ga", 0.1426, 0.6588, 0.6534], ["O", 0.1064, 0.0045, 0.7341], ["O", 0.3405, 0.678, 0.9624], ["O", 0.5292, 0.2194, 0.817], ["O", 0.8446, 0.768, 0.7527], ["O", 0.2852, 0.3023, 0.6801], ["Y", 0.0266, 0.5267, 0.7176], ["Ga", 0.3182, 0.3054, 0.8429], ["O", 0.0065, 0.4749, 0.964], ["Ga", 0.6754, 0.1833, 0.6528], ["Y", 0.9479, 0.4602, 0.8826], ["O", 0.7055, 0.3474, 0.9627], ["O", 0.3316, 0.9184, 0.8542], ["O", 0.3173, 0.9361, 0.7211], ["Ga", 0.0745, 0.2359, 0.8751], ["Ga", 0.479, 0.0498, 0.8322], ["O", 0.8401, 0.5077, 0.7884], ["O", 0.1486, 0.8018, 0.9603], ["O", 0.5147, 0.8738, 0.6887], ["O", 0.3118, 0.3086, 0.7528], ["O", 0.872, 0.5569, 0.9133], ["O", 0.8345, 0.1562, 0.961], ["O", 0.0443, 0.8543, 0.8581], ["O", 0.4416, 0.7763, 0.7491], ["O", 0.5117, 0.4666, 0.9018], ["O", 0.5135, 0.4971, 0.6317], ["O", 0.9021, 0.8048, 0.6952], ["Ga", 0.5245, 0.5916, 0.8735], ["O", 0.5315, 0.925, 0.8174], ["Ga", 0.9805, 0.3314, 0.6513], ["O", 0.5827, 0.2708, 0.7584], ["O", 0.0618, 0.2526, 0.9147], ["O", 0.4777, 0.1918, 0.9094], ["Ga", 0.1287, 0.0086, 0.882], ["O", 0.8945, 0.3171, 0.7409], ["Ga", 0.9987, 0.8514, 0.6532], ["O", 0.0092, 0.4999, 0.6331], ["Y", 0.4062, 0.5492, 0.755], ["O", 0.4842, 0.6897, 0.9082], ["O", 0.492, 0.461, 0.843], ["Y", 0.347, 0.3007, 0.9252], ["Ga", 0.4966, 0.8369, 0.6505], ["O", 0.1962, 0.3792, 0.8493], ["O", 0.6375, 0.5513, 0.6804], ["O", 0.1516, 0.7657, 0.8034], ["O", 0.8263, 0.1952, 0.6308], ["O", 0.6686, 0.8252, 0.9588], ["Ga", 0.1563, 0.7867, 0.8411], ["O", 0.2285, 0.4951, 0.7278], ["O", 0.5948, 0.6772, 0.7254], ["Ga", 0.5933, 0.8463, 0.7235], ["Ga", 0.7137, 0.9775, 0.8052], ["Ga", 0.7768, 0.0832, 0.8669], ["O", 0.9032, 0.8395, 0.9187], ["O", 0.721, 0.7064, 0.8758], ["Ga", 0.173, 0.5002, 0.8258], ["O", 0.2058, 0.3562, 0.9614], ["O", 0.7385, 0.4, 0.8638], ["Ga", 0.868, 0.5047, 0.9496], ["Ga", 0.4866, 0.0204, 0.7027], ["O", 0.3271, 0.1908, 0.6326], ["Ga", 0.1948, 0.3824, 0.6971], ["Ga", 0.7452, 0.7114, 0.7851], ["Ga", 0.9158, 0.9147, 0.7279], ["O", 0.8494, 0.653, 0.9631], ["O", 0.0084, 0.0058, 0.6338], ["Ga", 0.1306, 0.1878, 0.7431], ["O", 0.9241, 0.2601, 0.8638], ["Ga", 0.0313, 0.6049, 0.786], ["O", 0.6499, 0.3185, 0.6342], ["Ga", 0.1495, 0.8992, 0.7047], ["Ga", 0.6306, 0.2494, 0.8868], ["Ga", 0.6973, 0.188, 0.946], ["Ga", 0.2266, 0.7106, 0.9377], ["Ga", 0.9406, 0.2726, 0.7756], ["O", 0.4627, 0.6987, 0.8539], ["O", 0.8293, 0.2441, 0.6811], ["O", 0.6351, 0.7939, 0.7918], ["O", 0.1293, 0.6794, 0.7517], ["Y", 0.4777, 0.8602, 0.8845], ["O", 0.771, 0.2674, 0.9118], ["O", 0.1913, 0.0003, 0.9177], ["O", 0.625, 0.0578, 0.7297], ["O", 0.3479, 0.1599, 0.9597], ["Y", 0.3694, 0.1814, 0.781], ["O", 0.1495, 0.9969, 0.674], ["Ga", 0.4748, 0.7342, 0.8161], ["O", 0.1164, 0.2905, 0.6353], ["O", 0.9725, 0.0346, 0.8787], ["Y", 0.8729, 0.0177, 0.9282], ["O", 0.8068, 0.7086, 0.8212], ["O", 0.0041, 0.152, 0.7714], ["O", 0.5095, 0.5231, 0.9584], ["O", 0.8358, 0.708, 0.6343], ["O", 0.0423, 0.2098, 0.7107], ["O", 0.5247, 0.0454, 0.9588], ["O", 0.0112, 0.9985, 0.9633], ["O", 0.118, 0.7958, 0.6336], ["Ga", 0.3119, 0.8323, 0.7548], ["Y", 0.6755, 0.4573, 0.8252], ["Ga", 0.599, 0.1173, 0.7646], ["O", 0.3209, 0.7011, 0.6369], ["Ga", 0.4964, 0.6795, 0.946], ["O", 0.7024, 0.9791, 0.8989], ["O", 0.1055, 0.4655, 0.6782], ["O", 0.3265, 0.5847, 0.8003], ["O", 0.7914, 0.9763, 0.7216], ["O", 0.3454, 0.8683, 0.9181], ["Ga", 0.7158, 0.4539, 0.7581], ["Ga", 0.6586, 0.6506, 0.6482], ["Ga", 0.1689, 0.1596, 0.6526], ["O", 0.0393, 0.4375, 0.7966], ["O", 0.6299, 0.797, 0.636], ["O", 0.8048, 0.5264, 0.7248], ["O", 0.7504, 0.139, 0.7872], ["O", 0.1356, 0.5485, 0.9163], ["O", 0.797, 0.9721, 0.8382], ["O", 0.5377, 0.1667, 0.6801], ["Ga", 0.0932, 0.3953, 0.9398], ["O", 0.6073, 0.5222, 0.7776], ["O", 0.1109, 0.5976, 0.8501], ["Ga", 0.3755, 0.0396, 0.9338], ["Ga", 0.8556, 0.836, 0.8518], ["Ga", 0.0448, 0.8758, 0.9427], ["O", 0.607, 0.0957, 0.8637], ["O", 0.5394, 0.006, 0.6343], ["O", 0.2451, 0.2092, 0.8785]]}, "structure_after_r2scan": {"lattice_angstrom": [[9.567, 5.524, 0.0], [-9.567, 5.524, 0.0], [0.0, 0.0, 47.153]], "sites_fractional": [["Ga", 0.9966, 0.4987, 0.5936], ["Ga", 0.1639, 0.8305, 0.5941], ["Ga", 0.9994, 0.0027, 0.5936], ["Ga", 0.1584, 0.327, 0.5965], ["Ga", 0.3272, 0.6655, 0.5961], ["Ga", 0.3318, 0.1684, 0.5948], ["Ga", 0.4974, 0.4962, 0.5938], ["Ga", 0.6627, 0.83, 0.5954], ["Ga", 0.5021, 0.0021, 0.5951], ["Ga", 0.6633, 0.3323, 0.5957], ["Ga", 0.8353, 0.6713, 0.5946], ["Ga", 0.8293, 0.1673, 0.5929], ["N", 0.1649, 0.6652, 0.5807], ["N", 0.3327, 0.9992, 0.5826], ["N", 0.1655, 0.168, 0.5806], ["N", 0.3276, 0.4979, 0.5834], ["N", 0.4963, 0.8305, 0.5822], ["N", 0.4987, 0.3317, 0.5805], ["N", 0.666, 0.6671, 0.5813], ["N", 0.8282, 0.9973, 0.5819], ["N", 0.6628, 0.1673, 0.5803], ["N", 0.8301, 0.5015, 0.5821], ["N", 0.0, 0.8354, 0.5805], ["N", 0.9984, 0.333, 0.5805], ["Ga", 0.1669, 0.6665, 0.5397], ["Ga", 0.3336, 0.0003, 0.5405], ["Ga", 0.167, 0.1676, 0.5398], ["Ga", 0.3318, 0.4994, 0.5409], ["Ga", 0.4994, 0.8329, 0.5404], ["Ga", 0.5002, 0.3328, 0.5398], ["Ga", 0.6669, 0.667, 0.54], ["Ga", 0.8324, 0.9993, 0.5401], ["Ga", 0.6658, 0.1671, 0.5396], ["Ga", 0.8323, 0.4999, 0.5403], ["Ga", 1.0, 0.8335, 0.5396], ["Ga", 0.0006, 0.3335, 0.5397], ["N", 0.0, 0.5, 0.5264], ["N", 0.1667, 0.8333, 0.5264], ["N", 0.0, 0.0, 0.5264], ["N", 0.1667, 0.3333, 0.5264], ["N", 0.3333, 0.6667, 0.5264], ["N", 0.3333, 0.1667, 0.5264], ["N", 0.5, 0.5, 0.5264], ["N", 0.6667, 0.8333, 0.5264], ["N", 0.5, 0.0, 0.5264], ["N", 0.6667, 0.3333, 0.5264], ["N", 0.8333, 0.6667, 0.5264], ["N", 0.8333, 0.1667, 0.5264], ["Ga", 0.0, 0.5, 0.4849], ["Ga", 0.1667, 0.8333, 0.4849], ["Ga", 0.0, 0.0, 0.4849], ["Ga", 0.1667, 0.3333, 0.4849], ["Ga", 0.3333, 0.6667, 0.4849], ["Ga", 0.3333, 0.1667, 0.4849], ["Ga", 0.5, 0.5, 0.4849], ["Ga", 0.6667, 0.8333, 0.4849], ["Ga", 0.5, 0.0, 0.4849], ["Ga", 0.6667, 0.3333, 0.4849], ["Ga", 0.8333, 0.6667, 0.4849], ["Ga", 0.8333, 0.1667, 0.4849], ["N", 0.1667, 0.6667, 0.4713], ["N", 0.3333, 1.0, 0.4713], ["N", 0.1667, 0.1667, 0.4713], ["N", 0.3333, 0.5, 0.4713], ["N", 0.5, 0.8333, 0.4713], ["N", 0.5, 0.3333, 0.4713], ["N", 0.6667, 0.6667, 0.4713], ["N", 0.8333, 1.0, 0.4713], ["N", 0.6667, 0.1667, 0.4713], ["N", 0.8333, 0.5, 0.4713], ["N", 0.0, 0.8333, 0.4713], ["N", 1.0, 0.3333, 0.4713], ["Ga", 0.1667, 0.6667, 0.4298], ["Ga", 0.3333, 1.0, 0.4298], ["Ga", 0.1667, 0.1667, 0.4298], ["Ga", 0.3333, 0.5, 0.4298], ["Ga", 0.5, 0.8333, 0.4298], ["Ga", 0.5, 0.3333, 0.4298], ["Ga", 0.6667, 0.6667, 0.4298], ["Ga", 0.8333, 1.0, 0.4298], ["Ga", 0.6667, 0.1667, 0.4298], ["Ga", 0.8333, 0.5, 0.4298], ["Ga", 0.0, 0.8333, 0.4298], ["Ga", 1.0, 0.3333, 0.4298], ["N", 0.0, 0.5, 0.4162], ["N", 0.1667, 0.8333, 0.4162], ["N", 0.0, 0.0, 0.4162], ["N", 0.1667, 0.3333, 0.4162], ["N", 0.3333, 0.6667, 0.4162], ["N", 0.3333, 0.1667, 0.4162], ["N", 0.5, 0.5, 0.4162], ["N", 0.6667, 0.8333, 0.4162], ["N", 0.5, 0.0, 0.4162], ["N", 0.6667, 0.3333, 0.4162], ["N", 0.8333, 0.6667, 0.4162], ["N", 0.8333, 0.1667, 0.4162], ["Ga", 0.0, 0.5, 0.3747], ["Ga", 0.1667, 0.8333, 0.3747], ["Ga", 0.0, 0.0, 0.3747], ["Ga", 0.1667, 0.3333, 0.3747], ["Ga", 0.3333, 0.6667, 0.3747], ["Ga", 0.3333, 0.1667, 0.3747], ["Ga", 0.5, 0.5, 0.3747], ["Ga", 0.6667, 0.8333, 0.3747], ["Ga", 0.5, 0.0, 0.3747], ["Ga", 0.6667, 0.3333, 0.3747], ["Ga", 0.8333, 0.6667, 0.3747], ["Ga", 0.8333, 0.1667, 0.3747], ["N", 0.1667, 0.6667, 0.3611], ["N", 0.3333, 1.0, 0.3611], ["N", 0.1667, 0.1667, 0.3611], ["N", 0.3333, 0.5, 0.3611], ["N", 0.5, 0.8333, 0.3611], ["N", 0.5, 0.3333, 0.3611], ["N", 0.6667, 0.6667, 0.3611], ["N", 0.8333, 1.0, 0.3611], ["N", 0.6667, 0.1667, 0.3611], ["N", 0.8333, 0.5, 0.3611], ["N", 0.0, 0.8333, 0.3611], ["N", 1.0, 0.3333, 0.3611], ["H", 0.3333, 1.0, 0.3395], ["H", 0.1667, 0.1667, 0.3395], ["H", 0.3333, 0.5, 0.3395], ["H", 0.5, 0.8333, 0.3395], ["H", 0.6667, 0.6667, 0.3395], ["H", 0.6667, 0.1667, 0.3395], ["H", 0.8333, 0.5, 0.3395], ["H", 0.0, 0.8333, 0.3395], ["H", 1.0, 0.3333, 0.3395], ["Ga", 0.0027, 0.4943, 0.0033], ["Ga", 0.1652, 0.8306, 0.001], ["Ga", 0.0031, 0.0026, 0.0015], ["Ga", 0.174, 0.3358, 0.0002], ["Ga", 0.3334, 0.6681, 0.002], ["Ga", 0.3346, 0.1656, 0.9978], ["Ga", 0.5034, 0.5037, 0.9977], ["Ga", 0.6693, 0.8342, 0.9989], ["Ga", 0.5033, 0.0056, 0.9985], ["Ga", 0.6698, 0.3361, 0.0017], ["Ga", 0.8367, 0.6684, 0.0013], ["Ga", 0.8359, 0.1651, 0.0004], ["N", 0.1668, 0.666, 0.0145], ["N", 0.3339, 0.9988, 0.0127], ["N", 0.1721, 0.1687, 0.0136], ["N", 0.3393, 0.5043, 0.014], ["N", 0.5027, 0.8379, 0.0126], ["N", 0.5007, 0.3353, 0.0122], ["N", 0.6691, 0.668, 0.0133], ["N", 0.8333, 0.9984, 0.014], ["N", 0.6694, 0.1682, 0.0139], ["N", 0.8376, 0.5013, 0.0148], ["N", 0.0028, 0.8347, 0.0145], ["N", 0.0037, 0.3285, 0.0145], ["Ga", 0.167, 0.6671, 0.0557], ["Ga", 0.3339, 0.0005, 0.0544], ["Ga", 0.1679, 0.1673, 0.0548], ["Ga", 0.3346, 0.5003, 0.055], ["Ga", 0.5012, 0.835, 0.0545], ["Ga", 0.4993, 0.3339, 0.0542], ["Ga", 0.6664, 0.6667, 0.0546], ["Ga", 0.8328, 0.9994, 0.055], ["Ga", 0.6669, 0.1664, 0.055], ["Ga", 0.8336, 0.5003, 0.0557], ["Ga", 0.0003, 0.8335, 0.0554], ["Ga", 0.0005, 0.3317, 0.0555], ["N", 0.0, 0.5, 0.0687], ["N", 0.1667, 0.8333, 0.0687], ["N", 0.0, 0.0, 0.0687], ["N", 0.1667, 0.3333, 0.0687], ["N", 0.3333, 0.6667, 0.0687], ["N", 0.3333, 0.1667, 0.0687], ["N", 0.5, 0.5, 0.0687], ["N", 0.6667, 0.8333, 0.0687], ["N", 0.5, 0.0, 0.0687], ["N", 0.6667, 0.3333, 0.0687], ["N", 0.8333, 0.6667, 0.0687], ["N", 0.8333, 0.1667, 0.0687], ["Ga", 0.0, 0.5, 0.1102], ["Ga", 0.1667, 0.8333, 0.1102], ["Ga", 0.0, 0.0, 0.1102], ["Ga", 0.1667, 0.3333, 0.1102], ["Ga", 0.3333, 0.6667, 0.1102], ["Ga", 0.3333, 0.1667, 0.1102], ["Ga", 0.5, 0.5, 0.1102], ["Ga", 0.6667, 0.8333, 0.1102], ["Ga", 0.5, 0.0, 0.1102], ["Ga", 0.6667, 0.3333, 0.1102], ["Ga", 0.8333, 0.6667, 0.1102], ["Ga", 0.8333, 0.1667, 0.1102], ["N", 0.1667, 0.6667, 0.1237], ["N", 0.3333, 1.0, 0.1237], ["N", 0.1667, 0.1667, 0.1237], ["N", 0.3333, 0.5, 0.1237], ["N", 0.5, 0.8333, 0.1237], ["N", 0.5, 0.3333, 0.1237], ["N", 0.6667, 0.6667, 0.1237], ["N", 0.8333, 1.0, 0.1237], ["N", 0.6667, 0.1667, 0.1237], ["N", 0.8333, 0.5, 0.1237], ["N", 0.0, 0.8333, 0.1237], ["N", 1.0, 0.3333, 0.1237], ["Ga", 0.1667, 0.6667, 0.1652], ["Ga", 0.3333, 1.0, 0.1652], ["Ga", 0.1667, 0.1667, 0.1652], ["Ga", 0.3333, 0.5, 0.1652], ["Ga", 0.5, 0.8333, 0.1652], ["Ga", 0.5, 0.3333, 0.1652], ["Ga", 0.6667, 0.6667, 0.1652], ["Ga", 0.8333, 1.0, 0.1652], ["Ga", 0.6667, 0.1667, 0.1652], ["Ga", 0.8333, 0.5, 0.1652], ["Ga", 0.0, 0.8333, 0.1652], ["Ga", 1.0, 0.3333, 0.1652], ["N", 0.0, 0.5, 0.1788], ["N", 0.1667, 0.8333, 0.1788], ["N", 0.0, 0.0, 0.1788], ["N", 0.1667, 0.3333, 0.1788], ["N", 0.3333, 0.6667, 0.1788], ["N", 0.3333, 0.1667, 0.1788], ["N", 0.5, 0.5, 0.1788], ["N", 0.6667, 0.8333, 0.1788], ["N", 0.5, 0.0, 0.1788], ["N", 0.6667, 0.3333, 0.1788], ["N", 0.8333, 0.6667, 0.1788], ["N", 0.8333, 0.1667, 0.1788], ["Ga", 0.0, 0.5, 0.2203], ["Ga", 0.1667, 0.8333, 0.2203], ["Ga", 0.0, 0.0, 0.2203], ["Ga", 0.1667, 0.3333, 0.2203], ["Ga", 0.3333, 0.6667, 0.2203], ["Ga", 0.3333, 0.1667, 0.2203], ["Ga", 0.5, 0.5, 0.2203], ["Ga", 0.6667, 0.8333, 0.2203], ["Ga", 0.5, 0.0, 0.2203], ["Ga", 0.6667, 0.3333, 0.2203], ["Ga", 0.8333, 0.6667, 0.2203], ["Ga", 0.8333, 0.1667, 0.2203], ["N", 0.1667, 0.6667, 0.2339], ["N", 0.3333, 1.0, 0.2339], ["N", 0.1667, 0.1667, 0.2339], ["N", 0.3333, 0.5, 0.2339], ["N", 0.5, 0.8333, 0.2339], ["N", 0.5, 0.3333, 0.2339], ["N", 0.6667, 0.6667, 0.2339], ["N", 0.8333, 1.0, 0.2339], ["N", 0.6667, 0.1667, 0.2339], ["N", 0.8333, 0.5, 0.2339], ["N", 0.0, 0.8333, 0.2339], ["N", 1.0, 0.3333, 0.2339], ["H", 0.3333, 1.0, 0.2555], ["H", 0.1667, 0.1667, 0.2555], ["H", 0.3333, 0.5, 0.2555], ["H", 0.5, 0.8333, 0.2555], ["H", 0.6667, 0.6667, 0.2555], ["H", 0.6667, 0.1667, 0.2555], ["H", 0.8333, 0.5, 0.2555], ["H", 0.0, 0.8333, 0.2555], ["H", 1.0, 0.3333, 0.2555], ["Y", 0.7019, 0.6161, 0.9192], ["Ga", 0.7429, 0.6456, 0.7139], ["O", 0.2337, 0.1601, 0.8126], ["Y", 0.4952, 0.3337, 0.6638], ["O", 0.3895, 0.9724, 0.7752], ["O", 0.0891, 0.7021, 0.6872], ["Ga", 0.8464, 0.1609, 0.7144], ["Ga", 0.1401, 0.6491, 0.6536], ["O", 0.1053, 0.0075, 0.737], ["O", 0.3249, 0.6705, 0.9621], ["O", 0.5052, 0.1934, 0.8147], ["O", 0.8407, 0.7621, 0.7565], ["O", 0.2869, 0.3029, 0.6799], ["Y", 0.0122, 0.515, 0.7169], ["Ga", 0.2956, 0.2853, 0.8399], ["O", 0.0018, 0.4735, 0.9639], ["Ga", 0.671, 0.1769, 0.6534], ["Y", 0.9311, 0.4511, 0.8822], ["O", 0.7033, 0.35, 0.9627], ["O", 0.3101, 0.8976, 0.8526], ["O", 0.2956, 0.9187, 0.7198], ["Ga", 0.074, 0.2496, 0.8752], ["Ga", 0.4631, 0.0327, 0.8326], ["O", 0.8129, 0.4785, 0.7871], ["O", 0.1477, 0.8113, 0.9608], ["O", 0.5052, 0.8655, 0.6883], ["O", 0.3047, 0.303, 0.7521], ["O", 0.8458, 0.5385, 0.9127], ["O", 0.8196, 0.1474, 0.9613], ["O", 0.0167, 0.8499, 0.8582], ["O", 0.4269, 0.7604, 0.7475], ["O", 0.4904, 0.4555, 0.9012], ["O", 0.5223, 0.498, 0.6318], ["O", 0.9125, 0.8053, 0.702], ["Ga", 0.502, 0.5689, 0.8715], ["O", 0.5216, 0.9113, 0.8184], ["Ga", 0.9769, 0.326, 0.6511], ["O", 0.5579, 0.245, 0.7567], ["O", 0.1326, 0.3253, 0.9105], ["O", 0.4681, 0.189, 0.9086], ["Ga", 0.0896, 0.9988, 0.8839], ["O", 0.8802, 0.305, 0.7402], ["Ga", 0.0144, 0.8534, 0.6497], ["O", 0.0076, 0.4946, 0.6324], ["Y", 0.3974, 0.5407, 0.7549], ["O", 0.4641, 0.6804, 0.9086], ["O", 0.472, 0.4384, 0.8413], ["Y", 0.32, 0.2899, 0.9229], ["Ga", 0.4941, 0.8319, 0.6503], ["O", 0.1812, 0.3684, 0.8452], ["O", 0.6457, 0.5566, 0.6809], ["O", 0.1016, 0.7556, 0.8033], ["O", 0.823, 0.1903, 0.6308], ["O", 0.6541, 0.8232, 0.9593], ["Ga", 0.131, 0.7774, 0.8406], ["O", 0.2176, 0.4852, 0.7278], ["O", 0.5942, 0.6763, 0.7261], ["Ga", 0.5859, 0.8424, 0.7237], ["Ga", 0.7034, 0.9633, 0.807], ["Ga", 0.7809, 0.0674, 0.8695], ["O", 0.8855, 0.8275, 0.9176], ["O", 0.697, 0.6869, 0.8754], ["Ga", 0.1561, 0.4937, 0.8242], ["O", 0.1978, 0.3552, 0.9619], ["O", 0.7223, 0.3826, 0.8627], ["Ga", 0.8664, 0.5059, 0.9491], ["Ga", 0.4694, 0.0083, 0.7026], ["O", 0.3292, 0.1917, 0.6329], ["Ga", 0.1927, 0.3802, 0.6965], ["Ga", 0.7224, 0.6868, 0.7854], ["Ga", 0.9111, 0.9146, 0.734], ["O", 0.8549, 0.6592, 0.9625], ["O", 0.0161, 0.0059, 0.6323], ["Ga", 0.1241, 0.1896, 0.7423], ["O", 0.9108, 0.253, 0.8642], ["Ga", 0.0038, 0.5918, 0.7853], ["O", 0.6487, 0.3138, 0.6344], ["Ga", 0.1201, 0.8826, 0.7056], ["Ga", 0.6183, 0.2309, 0.8862], ["Ga", 0.688, 0.1877, 0.9462], ["Ga", 0.2249, 0.726, 0.9377], ["Ga", 0.9216, 0.2616, 0.7754], ["O", 0.4423, 0.6784, 0.8532], ["O", 0.8247, 0.2393, 0.6812], ["O", 0.6222, 0.7791, 0.7928], ["O", 0.1103, 0.6643, 0.7516], ["Y", 0.4611, 0.8462, 0.8833], ["O", 0.7598, 0.252, 0.9112], ["O", 0.1718, 0.994, 0.9176], ["O", 0.604, 0.0377, 0.73], ["O", 0.3333, 0.1589, 0.959], ["Y", 0.3383, 0.1494, 0.7776], ["O", 0.1436, 0.9906, 0.6742], ["Ga", 0.4586, 0.7207, 0.8157], ["O", 0.114, 0.2861, 0.6351], ["O", 0.956, 0.0586, 0.8868], ["Y", 0.8328, 0.989, 0.9314], ["O", 0.7786, 0.6704, 0.8209], ["O", 0.9891, 0.1448, 0.7693], ["O", 0.5098, 0.5282, 0.9585], ["O", 0.8419, 0.7111, 0.6342], ["O", 0.0385, 0.2055, 0.7089], ["O", 0.515, 0.0488, 0.9595], ["O", 0.9914, 0.9887, 0.9633], ["O", 0.1277, 0.7932, 0.6324], ["Ga", 0.2952, 0.8129, 0.7526], ["Y", 0.6498, 0.4231, 0.8238], ["Ga", 0.5787, 0.0949, 0.7654], ["O", 0.3198, 0.6947, 0.6365], ["Ga", 0.4833, 0.6749, 0.9459], ["O", 0.6791, 0.9586, 0.8992], ["O", 0.1028, 0.4622, 0.6775], ["O", 0.3079, 0.5806, 0.7986], ["O", 0.7867, 0.971, 0.7222], ["O", 0.3455, 0.8778, 0.9177], ["Ga", 0.6904, 0.4283, 0.7568], ["Ga", 0.6646, 0.6531, 0.6487], ["Ga", 0.1703, 0.1581, 0.6531], ["O", 0.0206, 0.4276, 0.7957], ["O", 0.6302, 0.7951, 0.6358], ["O", 0.7914, 0.5136, 0.7253], ["O", 0.7352, 0.1204, 0.7873], ["O", 0.1226, 0.57, 0.9161], ["O", 0.7936, 0.9547, 0.8392], ["O", 0.5306, 0.1583, 0.6802], ["Ga", 0.118, 0.4293, 0.9392], ["O", 0.5862, 0.5044, 0.7752], ["O", 0.0911, 0.5878, 0.8489], ["Ga", 0.3652, 0.0426, 0.9335], ["Ga", 0.8262, 0.7986, 0.8494], ["Ga", 0.0262, 0.8663, 0.9429], ["O", 0.5939, 0.0793, 0.8633], ["O", 0.5376, 0.0013, 0.634], ["O", 0.2228, 0.1906, 0.8752]]}, "definitions": "The barrier for holes is the channel's valence edge less the insulator's, and that for electrons is the insulator's conduction edge less the channel's. By our own rule, the glass's valence edge passes over one filled level for every 20 anions, which in oxides usually puts it 0.2 to 0.7 eV under the highest, and with nitrogen can put it further. Its conduction edge passes over up to as many empty levels that are spread over fewer than ten atoms.", "run_times": ["r²SCAN and HSE06 on the channel's crystal (4 atoms): 11 s on 16 vCPUs (Intel Xeon).", "melt, quench and vibrations of the glass with PET-MAD, 6 runs (115 atoms): 2,628 to 3,649 s each on 4 vCPUs (AMD EPYC).", "r²SCAN relaxation of the glass in the DFT code, 6 runs (115 atoms): 201 to 495 s each on 16 vCPUs (AMD EPYC).", "levels of the glass in the DFT code, once with HSE06 and twice with dielectric-dependent PBE0, 6 runs (115 atoms): 337 to 720 s each on 16 vCPUs (AMD EPYC, Intel Xeon).", "melt and quench of the insulator on the channel with PET-MAD, 10 runs (302 atoms): 763 to 1,830 s each on 16 vCPUs (AMD EPYC, Intel Xeon).", "r²SCAN relaxation of the stack in the DFT code, 10 runs (392 atoms): 367 to 997 s each on 16 vCPUs (Intel Xeon)."]}